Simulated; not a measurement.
{"formula": "Hf3Si", "space_group": "Pm-3n", "property": "optical response and colour of a metal", "method": {"name": "r²SCAN", "program": "dft", "known_error": "In our tests on 21 metals, its reflectance near 633 nm missed the measured one by 4 percentage points in the median, but by 19 to 28 in copper, TiN and AuAl₂, and in an earlier test by 38 in VN."}, "notes": ["The spectrum is that of independent particles, without local fields or spin–orbit coupling. The free electrons' damping isn't calculated, but taken as 0.1 eV. The transitions between bands are smeared by 0.1 eV, and their lifetimes, which would smooth peaks and dips, are left out.", "A reflectance is a flat surface's at normal incidence, and the colour is that of its mirror reflection in daylight. They and ε are means over polarisations. The film is free-standing and has that mean ε, and the sunlight is AM1.5G. The sphere is far smaller than the wavelength, and a value for a range is a mean over photon energy.", "The lowest plasmon is taken as the first energy at which ε₁ rises through zero with an ε₂ under 2, or under 5 if that zero is sharp. The strongest peak of energy loss can lie far higher. Over 8 eV ε₁ often grazes zero, so the plasmon can be many eV wide, and another zero could have counted. Its energy hasn't been tested against measurement."], "caution": "The crystal's structure or ground state is in some doubt; see the notes after the results.", "values": {"unscreened_plasma_energy_of_free_electrons_eV": 4.33, "lowest_plasmon_eV": 17.03, "interband_onset_eV": null, "reflectance_percent": {"450 nm": 52, "550 nm": 57, "633 nm": 58, "650 nm": 58}, "permittivity_at_633_nm": {"ε1": -3.3, "ε2": 22}, "interband_ε2": {"0.5 eV": 78, "0.75 eV": 73, "1 eV": 30, "1.25 eV": 30, "1.5 eV": 28, "2 eV": 21, "3 eV": 13, "5 eV": 8.7}, "plasmonic_quality_−ε1/ε2_at_633_nm": 0.15, "colour_CIELAB": {"L*": 80, "a*": 0, "b*": 4, "C*": 4}, "sunlight_absorbed_by_an_opaque_piece_percent": 38, "daylight_through_a_10_nm_film_percent": 23, "absorption_of_a_small_sphere_in_water_um2_per_um3": {"400 to 700 nm": 16, "700 to 1350 nm": 5.0}, "mean_interband_ε2_from_800_to_2500_nm": 45}, "structure": {"cell": {"a": 5.372}, "sites": [["Hf", "6c", 0.25, 0, 0.5], ["Si", "2a", 0, 0, 0]], "relaxed_in": "r²SCAN", "starting_structure": "a guess, made by putting other elements into a known structure and scaling its cell"}, "ground_state": {"method": "r²SCAN", "program": "dft", "energy_above_hull_meV_per_atom": 352, "magnetic_order": "none"}, "notes_on_the_results": {"notes": ["With the transitions between bands, the lowest plasmon lies at 17.03 eV, where the mean ε₁ rises through zero and ε₂, with the free electrons' part, is 0.70.", "The mean ε₂ of the transitions between bands is already over 1 at 0.3 eV, the lowest energy that is looked at, so no onset is given. A clear window, in which it stays under 1 just above the plasmon, is looked for only where the plasmon lies under 5 eV.", "The absorption of a small sphere of it in water has no strong, clear peak between 0.5 and 5 eV, but rises to 54 μm² per μm³ by 5 eV. The sphere's plasmon needs ε₁ near −3.5 and a small ε₂.", "The remaining notes are on the crystal's structure and ground state.", "Another structure of this formula, one built by analogy with a form of Hf₃Ge, in space group P4_2/n, lies 313 meV per atom below the crystal."]}, "run_times": {"this_property": ["r²SCAN single point with independent-particle optics (8 atoms, 500 k-points, 162 bands, k·p interpolation between the k-points): 61 s on 4 vCPUs (AMD EPYC)."]}}